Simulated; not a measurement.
{"formula": "Y2NiMnO6", "space_group": "P2_1/c", "property": "surface energy and band edges", "of": {"face": "(1 0 -1)", "termination": "O, with O at 0.11 Å and O at 0.51 Å beneath it as cut"}, "method": {"name": "r²SCAN+U (U = 2.4 eV on Ni and 1.7 eV on Mn) on a slab, with HSE06 for the band edges that are marked so", "program": "dft", "known_error": "Magnets with a gap are untested, and on ten faces of other crystals ionisation energies were on average 0.8 eV too low in r²SCAN and 0.4 eV off in HSE06, and up to 1.7 and 1.1 too low. No slab in those tests had a U."}, "notes": ["The slab was started in the crystal's magnetic order, and no other was tried at the face.", "The band edges are the crystal's own, and leave out the face's states in the gap.", "The moments are sizes, for each element's outermost atoms, however deep those lie. Each is within a sphere whose radius is about 0.4 of its atom's shortest bond, so a change in that bond at the face changes the value by that alone.", "The cut breaks 14.4 Y–O (2.24 to 2.48 Å), 4.8 Mn–O (1.91 Å) and 4.8 Ni–O (2.06 Å) bonds per nm², for the two new faces together.", "With a U, the d or f electrons at a face may have several states, and no other was sought.", "The slab is bare and stoichiometric. A learned potential (PET-OMat) chose its cut and starting positions, from which r²SCAN+U relaxed it, with its middle held. A reconstruction may have been missed.", "The remaining notes are on the crystal's structure and ground state.", "In our tests on oxides, the gap in r²SCAN with a U missed measured ones by 0.5 eV on average, and was about as often too wide as too narrow.", "r²SCAN+U can choose the wrong magnetic order, or give one to a crystal that really has none."], "structure": {"cell": {"a": 5.225, "b": 5.543, "c": 9.104, "beta": 124.6}, "sites": [["Y", "4e", 0.2303, 0.0707, 0.7489], ["Ni", "2a", 0, 0, 0], ["Mn", "2d", 0.5, 0, 0.5], ["O", "4e", 0.1515, 0.1874, 0.4488], ["O", "4e", 0.2613, 0.7084, 0.444], ["O", "4e", 0.3637, 0.035, 0.2582]], "relaxed_in": "r²SCAN+U (U = 2.4 eV on Ni and 1.7 eV on Mn)", "starting_structure": "a calculated one from the Materials Project", "slab": {"atoms": 60, "thickness_A": 15.7, "surface_cell": {"a": 5.54, "b": 7.49, "gamma": 90.0}}}, "values": {"surface_energy_J_per_m2": 1.67, "ionisation_energy_eV": 6.03, "electron_affinity_eV": 3.92, "ionisation_energy_hse06_eV": 6.57, "electron_affinity_hse06_eV": 3.52, "gap_at_face_eV": 1.26, "filled_surface_states_above_valence_top_eV": 0.21, "empty_surface_states_below_conduction_bottom_eV": 0.63, "tensile_surface_stress_averaged_over_directions_N_per_m": 1.5, "outer_atoms_move_out_from_slab_middle_A": {"O": -0.14}, "moment_within_spheres_of_topmost_atoms_μB": {"Mn": 2.61, "Ni": 1.62}, "their_moment_within_spheres_in_the_crystal_μB": {"Mn": 2.71, "Ni": 1.65}}, "ground_state": {"method": "r²SCAN+U", "program": "dft", "energy_above_hull_meV_per_atom": 0, "magnetic_order": "ferromagnetic"}, "run_times": {"this_property": ["The learned potential PET-OMat, first guess at the structure, which DFT may not use (20 atoms): 8 s on 4 vCPUs (AMD EPYC).", "The learned potential PET-OMat, screening and relaxations of candidate slabs, 4 runs: from 93 s (at most 96 atoms, 1 face) to 4.6 min (at most 96 atoms, 14 faces) on 16 vCPUs, summing to 11 min.", "r²SCAN+U relaxation in a fixed cell, 4 runs (spin-polarised, cell with vacuum, 5 steps): from 50 s (40 atoms, 9 k-points) to 2.5 min (120 atoms, 6 k-points) on 16 vCPUs (AMD EPYC), summing to 6.2 min.", "r²SCAN+U single point, 3 runs (spin-polarised, cell with vacuum): from 52 s (40 atoms, 12 k-points) to 72 s (80 atoms, 6 k-points) on 16 vCPUs (AMD EPYC), summing to 3.1 min.", "r²SCAN+U single point, 3 runs (20 atoms, spin-polarised): from 43 s to 45 s (both of those: 60 k-points) on 4 vCPUs (AMD EPYC), summing to 2.2 min.", "r²SCAN+U single point, 6 runs (spin-polarised, cell with vacuum): from 20 s (40 atoms, 6 k-points) to 2.1 min (120 atoms, 6 k-points) on 16 vCPUs (AMD EPYC), summing to 6.0 min.", "r²SCAN+U single point with band energies, 3 runs (spin-polarised, cell with vacuum): from 1.8 min (60 atoms, 12 k-points, bands at 22 k-points) to 4.7 min (120 atoms, 6 k-points, bands at 17 k-points) on 16 vCPUs (AMD EPYC), summing to 9.7 min.", "HSE06 single point with band energies (20 atoms, 36 k-points, bands at 5 k-points, spin-polarised): 60 s on 16 vCPUs (AMD EPYC).", "r²SCAN+U single point with band energies (20 atoms, 36 k-points, bands at 1 k-point, spin-polarised): 21 s on 4 vCPUs (AMD EPYC).", "HSE06 single point, 3 runs (spin-polarised, cell with vacuum): from 2.3 min (40 atoms, 6 k-points) to 7.9 min (80 atoms, 4 k-points) on 16 vCPUs (AMD EPYC), summing to 13 min.", "r²SCAN+U relaxation in a fixed cell, 2 runs (60 atoms, spin-polarised, cell with vacuum): 70 s (9 k-points, 6 steps) and 98 s (12 k-points, 5 steps) on 16 vCPUs (AMD EPYC).", "Together these used 14 vCPU-hours.", "These runs were for 3 cuts of its faces together."]}}